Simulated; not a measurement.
{"reaction": "WHBr3 → WBr2 + HBr", "what": "Reductive elimination of H–Br from tribromohydridotungsten, in the gas", "about": "Each species is calculated as one uncharged molecule in vacuum, in its lowest form found, whatever its form in a real solid, liquid or vapour. Molecules are chosen to fill series, and some have never been made.", "series": ["Reductive elimination of H–Br from MHBr3, in the gas", "Reductive elimination of H–X from WHX3, in the gas"], "method": {"program": "The DFT code, in Gaussian basis sets, with all electrons and scalar relativity (X2C).", "structures": "Shapes, conformers and spins were searched with the learned potential OrbMol-v2. The lowest few of each spin were then relaxed in PBE0-D3(BJ), which also gave the harmonic vibrations. That used x2c-TZVPPall on C and H, and the energies' basis on other atoms.", "energies": "Single points on those structures, each with a search for lower electronic states, in x2c-TZVPPall (quadruple zeta from K on) with added diffuse functions, and with no counterpoise correction. Open shells are unrestricted, and so is a singlet where that lowers it. Each species has the spin that is lowest in ωB97M-V, which is the main method. ωB97M(2) is a double hybrid. Its second-order term can fail badly for a partly filled d shell, above all in the first row.", "CCSD(T)": "On restricted Hartree–Fock orbitals, in x2c-TZVPPall, plus MP2's change on going to x2c-QZVPPall with added diffuse functions. Hf to Hg instead have cc-pwCVTZ-PP and cc-pwCVQZ-PP, with core potentials. The valence is correlated, with any shells just under it, and the rest is frozen. It isn't extrapolated to a complete basis.", "thermal_terms": "An ideal gas at 1 bar, of rigid rotors with PBE0-D3(BJ)'s unscaled harmonic vibrations. The entropy of modes under about 100 cm⁻¹ is damped by Grimme's formula. Only one conformer counts, so entropies and free energies of floppy molecules are rough. All the methods share these terms, and the spin–orbit shift.", "charges_and_bond_orders": "Intrinsic charges and spin populations come from the DFT code's own form of intrinsic atomic orbitals, and bond orders are Wiberg–Mayer indices in similar orbitals.", "spin_orbit_coupling": "Its shift is that of self-consistent two-component PBE0, in a triple-zeta basis with spin–orbit core potentials on heavy atoms. A light degenerate radical has its first-order lowering instead, and a free F, Cl or Br atom has its hydride's shift plus that lowering (an atom's from the DFT code's built-in PBE atom)."}, "check_against_measurements": "This reaction counts as unchecked, as the check had too few cases like it. On 16 measured enthalpies of reductive elimination (of H2, CH4, SiH4 or a halogen, mostly from groups 13 and 14), ωB97M-V is off by a mean of 11 kJ/mol (3.7%), and passes the marks that were set beforehand.", "check_of_the_search": "Of 139 random reactions that were searched again, with 2.5 times the effort and other random starts, 0 of 263 species and 2 of 32 saddles came out over 4 kJ/mol lower. The largest fall in a barrier was 41 kJ/mol (13%). The reaction enthalpies moved by a mean of 0.1 kJ/mol (0.04%). That leaves out 1 whose repeat hadn't ended.", "doubts": ["Some of these results are doubtful; see the notes after them."], "products_less_reactants": {"enthalpy_at_298_K_kJ_per_mol": {"ωB97M-V": 271.9, "PBE0-D3(BJ)": 274.7, "r²SCAN-D4": 290.5, "ωB97M(2)": 284.0, "CCSD(T)": 274.0}, "agreement": "The 5 values agree on its sign. They span 19 kJ/mol, or 7% of ωB97M-V's.", "its_parts_kJ_per_mol": {"ωB97M-V electronic energy": 276.7, "spin–orbit shift": -2.6, "PBE0-D3(BJ) zero-point energy": -4.0, "heating to 298 K": 1.8}, "PBE0-D3(BJ)_entropy_at_298_K_J_per_mol_K": 150, "ωB97M-V_Gibbs_energy_at_1_bar_kJ_per_mol": {"298 K": 227, "500 K": 196, "700 K": 165}, "D3(BJ)_dispersion's_part_of_PBE0's_value_kJ_per_mol": 10.3}, "barrier": {"path": "One step, in the reactant's spin, in which a hydrogen moves from the centre to the ligand, which leaves. No other mechanism was searched, and one may be faster. No saddle in the product's spin was searched, nor the crossing to it, so the real rate may be higher or lower by powers of ten.", "search": "It's the lowest found in 16 tries with the learned potential OrbMol-v2, refined in PBE0-D3(BJ). It was followed downhill to both sides in PBE0-D3(BJ) too.", "check_against_measurements": "This reaction counts as unchecked, as the check had too few cases like it. A check on 9 measured activation energies (of β-hydride elimination from alkyls of B, Al and Ga, and of the decay of SiH4, Si2H6 and GeH4) missed its marks, as only 5 gave a saddle in PBE0. With ωB97M-V added for such saddles, 9 of the same cases give one, and ωB97M-V is off by a mean of 10 kJ/mol (6.3%), and most on Si2H6, whose saddle lies under its products. Its changes between like molecules are 83% off, and too few are clear for a verdict.", "notes": ["The saddle is a triplet, and leads to products of that spin or to their complex. Reaching the quintet product needs a change of spin, and a saddle in that spin may lie lower."], "from_the_separate_reactants_to_the_saddle_without_tunnelling": {"enthalpy_at_298_K_kJ_per_mol": {"ωB97M-V": 297.4, "PBE0-D3(BJ)": 310.3, "r²SCAN-D4": 314.3, "ωB97M(2)": 311.7, "CCSD(T)": 309.0}, "agreement": "The 5 values agree on its sign. They span 17 kJ/mol, or 6% of ωB97M-V's.", "its_parts_kJ_per_mol": {"ωB97M-V electronic energy": 304.4, "spin–orbit shift": -4.4, "PBE0-D3(BJ) zero-point energy": -3.2, "heating to 298 K": 0.7}, "PBE0-D3(BJ)_entropy_at_298_K_J_per_mol_K": 24, "ωB97M-V_Gibbs_energy_at_1_bar_kJ_per_mol": {"298 K": 290, "500 K": 286, "700 K": 282}, "D3(BJ)_dispersion's_part_of_PBE0's_value_kJ_per_mol": 1.0}, "saddle_in_PBE0-D3(BJ)": {"imaginary_wavenumber_cm⁻¹": 516, "breaking": [{"bond": "W–H", "length_Å": 2.624, "order": 0.09}, {"bond": "W–Br", "length_Å": 2.677, "order": 0.42}], "forming": [{"bond": "Br–H", "length_Å": 1.45, "order": 0.86}], "moving_hydrogen's_intrinsic_charge_e": 0.18, "centre's_intrinsic_charge_e": 0.47, "atoms_Å": "W 0.000 0.000 0.000; H -0.264 -0.156 -2.607; Br 1.266 1.483 1.335; Br 0.118 -1.499 -2.215; Br -2.379 -0.400 -0.049"}}, "rates": {"method": "Transition-state theory for this one path, with no tunnelling or recrossing. It's capped where the step or its reverse would outrun the collisions of hard spheres 5 Å across. No saddle in the product's spin was searched, nor the crossing to it, so the real rate may be higher or lower by powers of ten. It's the forward rate alone, in the high-pressure limit, so a small molecule at a reactor's pressure can be far slower, and a surface far faster. The rates aren't checked against measurements, and an error of 10 kJ/mol changes one 8-fold at 300 °C. The methods share their entropies, whose error can be tenfold too, and isn't in the spread.", "200 °C": {"log10_of_the_rate_per_s": {"ωB97M-V": -18.6, "PBE0-D3(BJ)": -20.1, "r²SCAN-D4": -20.5, "ωB97M(2)": -20.2, "CCSD(T)": -19.9}, "spread_across_methods_in_powers_of_ten": 1.9, "in_ωB97M-V": {"set_by": "the saddle", "ΔH_kJ_per_mol": 296, "log10_of_the_prefactor_of_exp(−ΔH/RT)_per_s": 14.1}}, "300 °C": {"log10_of_the_rate_per_s": {"ωB97M-V": -12.9, "PBE0-D3(BJ)": -14.0, "r²SCAN-D4": -14.4, "ωB97M(2)": -14.2, "CCSD(T)": -13.9}, "spread_across_methods_in_powers_of_ten": 1.5, "in_ωB97M-V": {"set_by": "the saddle", "ΔH_kJ_per_mol": 296, "log10_of_the_prefactor_of_exp(−ΔH/RT)_per_s": 14.1}}, "400 °C": {"log10_of_the_rate_per_s": {"ωB97M-V": -8.8, "PBE0-D3(BJ)": -9.8, "r²SCAN-D4": -10.1, "ωB97M(2)": -9.9, "CCSD(T)": -9.7}, "spread_across_methods_in_powers_of_ten": 1.3, "in_ωB97M-V": {"set_by": "the saddle", "ΔH_kJ_per_mol": 295, "log10_of_the_prefactor_of_exp(−ΔH/RT)_per_s": 14.1}}}, "species": [{"species": "WHBr3", "name": "tribromohydridotungsten", "formula": "HBr3W", "spin": "triplet", "⟨S²⟩_in_ωB97M-V": 2.012, "spins_tried": ["singlet", "triplet"], "electronic_energies_of_other_low_spins_over_this_one_kJ_per_mol": {"broken-symmetry singlet (a mixture of spins, with ⟨S²⟩ = 1.00 in ωB97M-V)": {"ωB97M-V": 33.9, "PBE0-D3(BJ)": 34.1, "r²SCAN-D4": 33.4, "ωB97M(2)": 31.7}}, "starts_relaxed": {"by the learned potential": 34, "by DFT, until clearly higher": 10}, "in_PBE0-D3(BJ)": {"bonds_to_the_centre": [{"ligand": "H", "count": 1, "distances_Å": {"W–H": 1.664}, "bond_order": 0.91, "relaxed_force_constant_N_per_m": 254, "ligand's_intrinsic_charge_e": -0.13}, {"ligand": "Br", "count": 3, "distances_Å": {"W–Br": 2.373}, "bond_order": 1.06, "relaxed_force_constant_N_per_m": 252, "ligand's_intrinsic_charge_e": -0.25}], "angles_degrees": {"Br–W–Br": [117, 118], "Br–W–H": [99]}, "centre's_charge_e": {"intrinsic": 0.87, "Bader": 1.64}, "centre's_intrinsic_spin_population": 1.9, "dipole_moment_D": 0.55, "highest_filled_level_eV": -6.5, "orbital_gap_eV": 3.45, "zero_point_energy_kJ_per_mol": 23.2, "entropy_at_298_K_J_per_mol_K": 389, "strongest_harmonic_infrared_bands_[cm⁻¹,km/mol]": [[250, 1], [292, 60], [386, 80], [2092, 34]], "atoms_Å": "W 0.000 0.000 0.000; H -0.286 1.129 -1.188; Br 1.528 1.234 1.332; Br 0.881 -1.747 -1.344; Br -2.213 -0.257 0.818"}}, {"species": "WBr2", "name": "tungsten dibromide", "formula": "Br2W", "spin": "quintet", "⟨S²⟩_in_ωB97M-V": 6.015, "spins_tried": ["singlet", "triplet", "quintet"], "electronic_energies_of_other_low_spins_over_this_one_kJ_per_mol": {"triplet": {"ωB97M-V": 19.4, "PBE0-D3(BJ)": 57.5, "r²SCAN-D4": 59.5, "ωB97M(2)": 20.4}, "broken-symmetry singlet (a mixture of spins, with ⟨S²⟩ = 1.00 in ωB97M-V)": {"ωB97M-V": 53.6, "PBE0-D3(BJ)": 81.1, "r²SCAN-D4": 58.8, "ωB97M(2)": 56.5}}, "starts_relaxed": {"by the learned potential": 30, "by DFT, until clearly higher": 9}, "in_PBE0-D3(BJ)": {"bonds_to_the_centre": [{"ligand": "Br", "count": 2, "distances_Å": {"W–Br": 2.399}, "bond_order": 0.98, "relaxed_force_constant_N_per_m": 227, "ligand's_intrinsic_charge_e": -0.35}], "angles_degrees": {"Br–W–Br": [144]}, "centre's_charge_e": {"intrinsic": 0.7, "Bader": 1.05}, "centre's_intrinsic_spin_population": 3.97, "dipole_moment_D": 1.27, "highest_filled_level_eV": -6.07, "orbital_gap_eV": 2.59, "zero_point_energy_kJ_per_mol": 3.4, "entropy_at_298_K_J_per_mol_K": 340, "strongest_harmonic_infrared_bands_[cm⁻¹,km/mol]": [[243, 3], [283, 59]], "atoms_Å": "W 0.000 0.000 0.000; Br 1.866 1.422 -0.502; Br -2.320 -0.382 -0.475"}}, {"species": "HBr", "name": "hydrogen bromide", "formula": "HBr", "smiles": "Br", "spin": "singlet"}], "notes_on_the_results": {"doubts": ["In ωB97M-V the triplet of WBr2 is only 19 kJ/mol higher, which is too little to be sure of its spin.", "In ωB97M-V, the saddle is a mixture of spins (⟨S²⟩ is 2.43, against 2.00 for a pure triplet), and its energy isn't corrected for that.", "The DFT code warned of the saddle in CCSD(T) (other roots), so that method's value is less sure."]}, "run_times": ["search over shapes, conformers and spins, with the learned potential OrbMol-v2, 3 runs (2 to 5 atoms): 10 to 18 s each on 4 vCPUs (AMD EPYC).", "PBE0-D3(BJ) relaxations and vibrations, in the DFT code, 3 runs (2 to 5 atoms): 6 to 5,395 s each on 4 vCPUs (AMD EPYC).", "single points in four functionals, with PBE0's charges and bond orders, in the DFT code, 7 runs (2 to 5 atoms): 10 to 428 s each on 4 vCPUs (AMD EPYC).", "PBE0 single points without and with spin–orbit coupling, in the DFT code, 4 runs (2 to 5 atoms): 3 to 203 s each on 4 vCPUs (AMD EPYC).", "CCSD(T) in a triple-zeta basis, and MP2 in a quadruple-zeta one, in the DFT code, 2 runs (5 atoms): 632 to 986 s each on 16 vCPUs (AMD EPYC).", "CCSD(T) in a triple-zeta basis, and MP2 in a quadruple-zeta one, in the DFT code (3 atoms): 112 s on 8 vCPUs (AMD EPYC).", "CCSD(T) in a triple-zeta basis, and MP2 in a quadruple-zeta one, in the DFT code (2 atoms): 3 s on 4 vCPUs (AMD EPYC).", "search for the saddle point, with the learned potential OrbMol-v2 (5 atoms): 82 s on 4 vCPUs (AMD EPYC).", "PBE0-D3(BJ) saddle search and vibrations, in the DFT code (5 atoms): 2,523 s on 4 vCPUs (AMD EPYC)."]}